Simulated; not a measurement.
{"material": "amorphous P₁₀As₈Se₆₆Te₁₆", "family": "selector and phase-change alloys", "design": {"base": "Se", "second": "As", "second_percent": 8, "third": "P", "third_percent": 10, "fourth": "Te", "fourth_percent": 16}, "nominal_atomic_percent": {"As": 8.0, "P": 10.0, "Se": 66.0, "Te": 16.0}, "method": "A learned potential (a NEP) cooled 6 melts of about 100 atoms (starting temperature 1200 K) at 0.7 K/ps, under 0.3 GPa, and another, PET-MAD, annealed them. r²SCAN+rVV10 then relaxed each glass's atoms and volume at 0 K. The melts were cooled under a load, which was chosen to bring six trial glasses near their measured densities. So fast a quench leaves more disorder than a real glass has, and the composition may really crystallise or unmix. VASP then calculated the cells in r²SCAN+rVV10 at one k-point, without spin. A cell counts as relaxed if no force is over 0.15 eV/Å. A learned potential proposes how the ions follow a strain or a field, and directions in which it slides are pinned. That can leave one cell's modulus a fifth too high. The moduli are Voigt's averages, an upper bound. Neighbours are counted within 0.4 Å of the sum of their covalent radii but not across four-membered rings, and their means are over the atoms. The mean bond length averages each kind of bond's median. The formation energy is from the elements' crystals and molecules, whose runs had their own cutoff and k-meshes, with no correction. The electrons' responses are plain r²SCAN's. The spectrum is of independent electrons on a finer mesh, with the empty bands raised by HSE06's shift. Tauc's line is fitted where α is 100,000 to 400,000 per cm. The index is at 1550 nm, from that spectrum alone. The index leaves out the defects' absorption, below the Tauc gap or under 0.25 eV in r²SCAN. A nearly gapless cell's index can be a fifth from the others'.", "check_against_measurements": {"summary": "Against measurements on chalcogenide films and glasses, this method's mean error, and its root-mean-square error in a change, were: density 3% low and 4% (32 cases, and 1 with no value); Young's modulus 14% low and 20% (32 cases); index 7% high and 11% (18 cases); dielectric constant κ 4% high and 24% (8 cases, and 2 with no value); Tauc gap 22% low and 29% (27 cases). Over amorphous materials of all sorts, they were 1% high and 2% for 50 bond lengths, and 1% high and 13% for 53 coordination numbers. Between like materials the Tauc gap did no better than predicting no change. There were too few cases to judge dielectric constant κ. No formation energy or thermal conductivity was compared.", "properties": {"density": {"bar": "met", "least_change_taken_as_resolved": "10%"}, "Young's modulus": {"bar": "missed, with an error in a change of 20%, against a bar of 13% and 44% for predicting no change", "least_change_taken_as_resolved": "22%"}, "refractive index": {"bar": "missed, with an error in a change of 11%, against a bar of 3.5% and 22% for predicting no change", "least_change_taken_as_resolved": "13%"}, "mean bond length": {"bar": "missed, with an error in a change of 2.7% among films, against a bar of 2% and 22% for predicting no change", "least_change_taken_as_resolved": "4%"}, "mean coordination number": {"bar": "missed, with an error in a change of 13% (15% among films), against a bar of 10% and 69% for predicting no change", "least_change_taken_as_resolved": "17%"}}, "failed": {"Tauc gap, between like materials": "an error in a change of 29%, against a bar of 9% and 24% for predicting no change"}}, "remarks": ["Tauc's line is fitted to the cells' mean r²SCAN spectrum of independent electrons, raised by that much, where α is 100,000 to 400,000 cm⁻¹."], "density_g_per_cm3": {"mean": 4.414, "standard_error": 0.021, "cells": 6}, "youngs_modulus_gpa": {"mean": 14.969, "standard_error": 0.461, "cells": 6}, "refractive_index": {"mean": 3.061, "standard_error": 0.039, "cells": 4}, "static_dielectric_constant": {"mean": 14.959, "standard_error": 0.798, "cells": 3}, "tauc_gap_ev": {"mean": 1.108, "standard_error": 0.062, "cells": 4}, "mean_coordination": {"mean": 2.23, "standard_error": 0.011, "cells": 6}, "mean_bond_length_angstrom": {"mean": 2.426, "standard_error": 0.005, "cells": 6}, "formation_energy_ev_per_atom": {"mean": 0.049, "standard_error": 0.002, "cells": 6}, "reuss_lower_bound_on_youngs_modulus_gpa": 13.044, "neighbours": {"As": {"P": {"number": 0.062, "median_distance_angstrom": 2.419}, "Se": {"number": 2.896, "median_distance_angstrom": 2.43}, "Te": {"number": 0.062, "median_distance_angstrom": 2.676}}, "P": {"As": {"number": 0.05, "median_distance_angstrom": 2.419}, "P": {"number": 0.067, "median_distance_angstrom": 2.273}, "Se": {"number": 3.333, "median_distance_angstrom": 2.28}, "Te": {"number": 0.033, "median_distance_angstrom": 2.558}}, "Se": {"As": {"number": 0.351, "median_distance_angstrom": 2.43}, "P": {"number": 0.505, "median_distance_angstrom": 2.28}, "Se": {"number": 0.616, "median_distance_angstrom": 2.36}, "Te": {"number": 0.457, "median_distance_angstrom": 2.588}}, "Te": {"As": {"number": 0.031, "median_distance_angstrom": 2.676}, "P": {"number": 0.021, "median_distance_angstrom": 2.558}, "Se": {"number": 1.885, "median_distance_angstrom": 2.588}, "Te": {"number": 0.354, "median_distance_angstrom": 2.832}}}, "spectrum": {"note": "Near and below the gap it includes the defect states that so fast a quench leaves.", "photon_energy_ev": [0.1, 0.6, 1.1, 1.6, 2.1, 2.6, 3.1, 3.6, 4.1], "epsilon_2": [0.0, 0.0, 0.002, 2.563, 5.952, 8.274, 9.62, 10.06, 9.18]}, "notes_on_the_results": {"remarks": ["Cell 2 gave no response to a field. Its Born charges missed their sum rule by over 0.1 e an atom, as a stalled run's can, and it is left out.", "HSE06's highest filled and lowest empty levels at Γ, which may be a defect's, lie 1.37, 1.37, 1.37, 1.42 eV apart in the cells. It puts the six levels on each side of the gap 0.48 eV further apart, on average, than r²SCAN does.", "The cells' own indices are 3.101, 3.149, 2.989, 3.003, and those cells' mean density is 4.433 g/cm³."]}, "run_times": ["melt and quench on a learned NEP in LAMMPS, and an anneal on PET-MAD-S 1.6, 6 runs (100 atoms): 688 to 1,345 s each on 4 vCPUs (AMD EPYC, Intel Xeon).", "r²SCAN+rVV10 relaxation in VASP, 6 runs (100 atoms): 894 to 1,771 s each on 16 vCPUs (AMD EPYC).", "r²SCAN response to a field in VASP, 4 runs (100 atoms): 1,353 to 6,742 s each on 16 vCPUs (AMD EPYC, Intel Xeon).", "r²SCAN+rVV10 force constants in VASP, 3 runs (100 atoms): 607 to 935 s each on 16 vCPUs (AMD EPYC).", "r²SCAN+rVV10 elastic constants in VASP, 6 runs (100 atoms): 871 to 1,468 s each on 16 vCPUs (AMD EPYC, Intel Xeon).", "HSE06 levels in VASP, 4 runs (100 atoms): 235 to 352 s each on 16 vCPUs (AMD EPYC).", "r²SCAN optical spectrum in VASP, 4 runs (100 atoms): 544 to 699 s each on 16 vCPUs (AMD EPYC, Intel Xeon)."]}